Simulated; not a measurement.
{"formula": "Mn3O2(BO3)", "space_group": "Pbam", "property": "magnetic ground state among collinear orders", "method": {"name": "r²SCAN+U (U = 1.7 eV on Mn)", "program": "dft", "known_error": "On oxides and halides with a U in our tests, it told rightly whether a magnet has a net moment or is an antiferromagnet in 158 of 184, missed measured ordered moments by 0.3 μB on average, and gave an order to 10 of 11 that really have none. Its competing phases and elements may have used one too. Put on one zero, their energies agreed within 0.13 meV per atom in nine of ten, but about one magnetic run in fifty ended in another state."}, "notes": ["The moments are spins alone, and a site's is that within a sphere whose radius is about 0.4 of its atom's shortest bond.", "A label such as Mn1 counts that element's sites, in the structure's order.", "In our tests on oxides of divalent Mn or Ni, the gap in r²SCAN with a U was mostly too narrow, by up to 1.8 eV."], "caution": "Some of these results are doubtful; see the notes after them.", "values": {"magnetic_order": "antiferromagnetic", "kind_of_order_is_decided_in_this_method": true, "net_moment_μB_per_formula_unit": 0.0, "site_moments_μB": {"Mn1": [4.14, -4.14], "Mn2": [4.21, -4.21], "Mn3": [3.49, -3.49], "Mn4": [4.09, -4.09], "O2": [0.03, -0.03]}, "list_of_orders": [{"order": "the ground state's order (spins opposed in all of the Mn1–Mn3 pairs at 2.86 Å, all of the Mn1–Mn1 pairs at 3.06 Å, all of the Mn2–Mn4 pairs at 3.54 Å, none of the Mn1–Mn3 pairs at 4.19 Å, none of the Mn4–Mn4 pairs at 4.80 Å and none of the Mn1–Mn3 pairs at 5.47 Å)", "energy_meV_per_magnetic_atom": -32}, {"order": "spins opposed in all of the Mn1–Mn3 pairs at 2.86 Å, all of the Mn1–Mn1 pairs at 3.06 Å, all of the Mn2–Mn4 pairs at 3.54 Å, none of the Mn1–Mn3 pairs at 4.19 Å, all of the Mn4–Mn4 pairs at 4.80 Å and none of the Mn1–Mn3 pairs at 5.47 Å", "energy_meV_per_magnetic_atom": -31}, {"order": "spins opposed in all of the Mn1–Mn3 pairs at 2.86 Å, all of the Mn1–Mn1 pairs at 3.06 Å, all of the Mn2–Mn4 pairs at 3.54 Å, none of the Mn1–Mn3 pairs at 4.19 Å, none of the Mn4–Mn4 pairs at 4.80 Å and all of the Mn1–Mn3 pairs at 5.47 Å", "energy_meV_per_magnetic_atom": -30}, {"order": "parallel spins", "energy_meV_per_magnetic_atom": 0}, {"order": "spins opposed in none of the Mn1–Mn3 pairs at 2.86 Å, all of the Mn1–Mn1 pairs at 3.06 Å, all of the Mn2–Mn4 pairs at 3.54 Å, all of the Mn1–Mn3 pairs at 4.19 Å, none of the Mn4–Mn4 pairs at 4.80 Å and all of the Mn1–Mn3 pairs at 5.47 Å", "energy_meV_per_magnetic_atom": 23}]}, "structure": {"cell": {"a": 9.496, "b": 12.916, "c": 3.029}, "sites": [["Mn", "2a", 0, 0, 0], ["Mn", "2d", 0, 0.5, 0.5], ["Mn", "4g", 0.2446, 0.386, 0], ["Mn", "4h", 0.0037, 0.2263, 0.5], ["B", "4g", 0.2261, 0.6386, 0], ["O", "4g", 0.1275, 0.1392, 0], ["O", "4g", 0.153, 0.7314, 0], ["O", "4g", 0.1536, 0.5465, 0], ["O", "4h", 0.1192, 0.359, 0.5], ["O", "4h", 0.121, 0.9199, 0.5]], "relaxed_in": "r²SCAN+U (U = 1.7 eV on Mn)", "starting_structure": "a measured one from the Crystallography Open Database"}, "ground_state": {"method": "r²SCAN+U", "program": "dft", "energy_above_hull_meV_per_atom": 0}, "notes_on_the_results": {"notes": ["By their coarse meshes of k-points, the list's energies can be several meV off.", "Its volume ends 6% larger than in the measured structure from which it began, which is beyond the usual error.", "Spins are opposed in all of the Mn1–Mn3 pairs at 2.84 Å and in all of the Mn1–Mn1 pairs at 3.03 Å. The pairs that O bridges at over 140° are Mn–O–Mn at 4.15 Å (164°), all parallel.", "This is the lowest state found from 70 collinear starts. The list's distances and energies, per Mn, are from rougher runs with fewer k-points, on the structure relaxed from parallel spins. With the two compared states relaxed and with the full k-points, this state lies 38 meV per Mn below parallel spins. The list leaves out further states, from −30 up.", "In its magnetic order, a distortion shifts atoms by up to 0.06 Å, which is averaged out in the structure that is given. Before that averaging, Mn3 has 6 O at 1.94 to 2.25 Å.", "The electrons with a U may settle in several states, and this is the lowest that a search found in this cell."]}}